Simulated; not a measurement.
{"material": "amorphous Si₆₇B₂₁H₁₂ at 2.285 g/cm³", "nominal_atomic_percent": {"B": 21.0, "H": 12.0, "Si": 67.0}, "how_its_cells_were_made": "Learned potentials (NEPs) cooled 6 melts of about 109 atoms (starting temperature 2200 to 2500 K) at 5.2 to 320 K/ps, at the stated density. Of several coolings of each, the amorphous one of lowest energy was annealed by the learned potential PET-MAD. The amorphous ones were 6 from NEP89. VASP, in r²SCAN+rVV10 without spin, then relaxed each glass's atoms at 0 K. Springs hindered gas molecules from forming while it was hot. The density is an input. So fast a quench leaves far more dangling bonds than a real film has, and the composition may really crystallise or unmix.", "cells": 6, "density": {"method": "It's an input.", "g_per_cm3": 2.29}, "pressure": {"method": "The static pressure at that density, in r²SCAN+rVV10 by our DFT code.", "known_error": "It was within 1.5 GPa of VASP's in 19 films. It depends on the quench, and isn't a prediction of a deposited film's stress.", "gpa": 0.8}, "thermal_conductivity": {"method": "Calculated by the harmonic theory of Allen and Feldman, in r²SCAN+rVV10 without spin, by our plane-wave PAW DFT code. That relaxed each cell's atoms again at its volume, to 0.003 eV/Å, and found its force constants by perturbation theory, at 500 eV and the k-point (¼, ¼, ¼). They were interpolated to 4×4×4 wavevectors. The long-ranged forces of the Born charges are left out in every cell, where the filled and empty levels at that k-point, which may be a defect's, lie within 0.5 eV, and the levels there are smeared by 0.05 eV. A mode's diffusivity sums its couplings to the others by the heat flux, and we gave that sum's delta function a Gaussian's standard deviation of 1.2 meV, which is four spacings of the lower half of the modes. The modes have Bose–Einstein statistics, and the structure is frozen at every temperature. Anharmonicity, the long free paths of sound waves, any electrons' heat and a film's interfaces are left out.", "known_error": "It failed its check, and can read far too low. For 17 films of silicon nitride, silicon and carbon at room temperature, it gave a median 0.7 of the measured value, and 0.4 to 1.0 for eight in ten. It told them apart no better than one constant does. Hydrogenated silicon came out at a third of the measured value, and a bulk diamond-like carbon at under a tenth. Three carbon films read 0.8 to 1.5 at room temperature, and 0.4 to 0.9 at 100 K.", "numerical_tests": "In tests on ten networks' cells, more k-points moved the value at 300 K by 1% or less, and the Born charges' forces by up to 3%. Twice the atoms raised silicon's by 11%. VASP's force constants, with our own sum, agreed within about 1% in one cell.", "cautions": ["Some of these results are doubtful; see the notes after them."], "at_300_k_w_per_m_k": 0.681, "its_standard_error_over_the_cells": 0.009, "by_cell_at_300_k_w_per_m_k": {"1": 0.665, "2": 0.693, "3": 0.686, "4": 0.716, "5": 0.653, "6": 0.673}, "thermal_diffusivity_at_300_k_mm2_per_s": 0.367, "by_temperature_w_per_m_k": {"100 K": 0.407, "150 K": 0.536, "200 K": 0.61, "250 K": 0.654, "300 K": 0.681, "400 K": 0.712, "500 K": 0.727, "600 K": 0.736}, "notes_on_the_results": {"cautions": ["In cell 3, halving or doubling the Gaussian changes the value at 300 K by 10%.", "In every cell, halving or doubling the Gaussian changes the value at 100 K by 11 to 17%."]}}, "minimum_thermal_conductivity": {"method": "Cahill and Pohl's formula, for comparison, with the speeds of sound from Voigt's averages of VASP's r²SCAN+rVV10 elastic constants. For those a learned potential proposed how the ions follow a strain.", "known_error": "For 17 films, the value at 300 K was a median 0.75 of the measured one, and 0.55 to 1.5 for eight in ten. It told them apart no better than one constant does.", "longitudinal_and_transverse_speeds_km_per_s": [7.85, 4.46], "at_300_k_w_per_m_k": 1.2, "at_high_temperature_w_per_m_k": 1.5}, "thermodynamics": {"method": "Our harmonic sums over the same r²SCAN+rVV10 modes of our DFT code, at constant volume.", "known_error": "They weren't checked against measurements. They leave out anharmonicity, expansion, the glass transition and the configurational entropy.", "heat_capacity_j_per_g_k": {"100 K": 0.3, "150 K": 0.479, "200 K": 0.623, "250 K": 0.731, "300 K": 0.813, "400 K": 0.921, "500 K": 0.986, "600 K": 1.03}, "vibrational_entropy_at_300_k_j_per_k_and_mole_of_atoms": 16.5, "zero_point_energy_mev_per_atom": 90.6}, "vibrations": {"method": "Our sums over the same harmonic r²SCAN+rVV10 modes and Allen–Feldman diffusivities of our DFT code, with the cells pooled. A participation ratio is 1 where all atoms share a mode's energy equally.", "known_error": "They weren't checked against measurements. In four cells of various glasses, VASP's wavenumbers agreed within about 5 cm⁻¹ (root mean square). So small a cell describes the lowest band poorly, and overstates a localised mode's participation ratio.", "columns": ["per cent of the modes", "their mean diffusivity in mm²/s", "per cent of the conductivity at 300 K", "their mean participation ratio at Γ"], "by_wavenumber_per_cm": {"0 to 200": [23.6, 0.674, 60.7, 0.42], "200 to 400": [26.8, 0.358, 32.2, 0.38], "400 to 600": [26.2, 0.096, 6.8, 0.23], "600 to 800": [11.2, 0.015, 0.3, 0.07], "800 to 1000": [7.4, 0.005, 0.0, 0.06], "1000 to 1200": [0.7, 0.001, 0.0, 0.05], "1200 to 1400": [0.1, 0.0, 0.0, 0.01], "1400 to 1600": [0.1, 0.0, 0.0, 0.01], "1600 to 1800": [0.1, 0.0, 0.0, 0.01], "1800 to 2000": [0.3, 0.0, 0.0, 0.01], "2000 to 2200": [0.9, 0.0, 0.0, 0.01], "2200 to 2400": [0.6, 0.0, 0.0, 0.01], "2400 to 2600": [1.8, 0.001, 0.0, 0.01], "2600 to 2800": [0.4, 0.002, 0.0, 0.01]}}, "run_times": ["r²SCAN+rVV10 relaxation, perturbation theory and Allen–Feldman sums in our DFT code, 6 runs (109 to 110 atoms): 644 to 689 s each on 16 vCPUs (AMD EPYC)."]}